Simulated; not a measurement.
{"series": "HF* → F* + H* on IrSi(011)", "what_changes": "the layer that covers the face", "about": "These values are gathered from the members' own records, and the series may have further members that aren't given here. A pair of members is compared in the methods that have both. The methods disagree on it if two put it in opposite orders, each by more than any stated margin, and it's otherwise too close to tell if one is within that margin. Signs are counted likewise. A percentage is null where the mean size is within the margin. Agreement between methods doesn't show that they're right.", "quantities": [{"quantity": "the top above the free molecule, in eV", "methods_and_checks": ["Plane-wave PAW DFT. rev-vdW-DF2 made the structures and vibrations, from starts that learned potentials proposed, and r²SCAN+rVV10, optB88-vdW and RPBE are single points on those structures. optB88-vdW is close kin to rev-vdW-DF2, so their agreement shows little. RPBE has no dispersion, so it binds large fragments too weakly, to the slab and to each other. A star marks what is adsorbed. Energies are electronic, with no zero-point energy unless they say so. PET-MAD ran with D3 dispersion. A covered cell keeps its whole layer, and no barrier to getting through that is counted. Against 15 barriers of small molecules on Ru, Rh, Ir and NiAl, derived from measurements (three are those of functionals that match molecular beams, one of them RPBE), the mean absolute error was 0.41 eV (46% of the mean size) in rev-vdW-DF2, 0.50 (55%) in r²SCAN+rVV10, 0.35 (39%) in optB88-vdW and 0.16 (18%) in RPBE. On average rev-vdW-DF2 put the 7 from the gas 0.56 eV (77%) too low, the 5 splittings on the surface 0.29 eV (31%) too low and the 3 recombinations 0.28 eV (22%) too high. In rev-vdW-DF2, 29 differences between them of over 0.2 eV (0.87 on average) were 58% off, and 86% had the right sign. So rev-vdW-DF2 missed our pass mark (0.2 eV and 25%, with differences under 50% off and 85% right in sign). RPBE met it. Trends between faces are barely tested. No measured case had a halogen, a precursor or a large ligand, or was on Mo or a silicide. That check is of clean faces. Among spectators only two values were checked, water's binding among O on Ru and CO's barrier to burning among O on Rh (with 0.44 of a layer, against the measured 0.5), and the mean absolute error was 0.18 eV (20% of the mean size) in rev-vdW-DF2, 0.33 (37%) in r²SCAN+rVV10, 0.18 (21%) in optB88-vdW and 0.27 (30%) in RPBE. These are too few for a pass."], "members": [{"member": "none", "rev-vdW-DF2": -0.17, "r²SCAN+rVV10": -0.29, "optB88-vdW": -0.11, "RPBE": 0.16}, {"member": "F*, 16 in the cell, or 10.2 a nm²", "note": "Its own record lists doubts. ", "rev-vdW-DF2": 0.52, "r²SCAN+rVV10": 0.37, "optB88-vdW": 0.55, "RPBE": 1.06}], "agreement": {"margin": 0.05, "all methods but RPBE": {"on_each_member's_sign": {"agree": 2, "disagree": 0}, "on_each_pair's_order": {"agree": 1, "disagree": 0}}, "all methods": {"on_each_member's_sign": {"agree": 1, "disagree": 1}, "on_each_pair's_order": {"agree": 1, "disagree": 0}}, "r²SCAN+rVV10 against rev-vdW-DF2": {"on_each_member's_sign": {"agree": 2, "disagree": 0}, "on_each_pair's_order": {"agree": 1, "disagree": 0}, "mean_difference": -0.135, "mean_absolute_difference_as_percent_of_the_mean_size": 39.1, "mean_absolute_difference_in_changes_between_members_as_percent_of_their_mean_size": 4.3}, "optB88-vdW against rev-vdW-DF2": {"on_each_member's_sign": {"agree": 2, "disagree": 0}, "on_each_pair's_order": {"agree": 1, "disagree": 0}, "mean_difference": 0.045, "mean_absolute_difference_as_percent_of_the_mean_size": 13.0, "mean_absolute_difference_in_changes_between_members_as_percent_of_their_mean_size": 4.3}, "RPBE against rev-vdW-DF2": {"on_each_member's_sign": {"agree": 1, "disagree": 1}, "on_each_pair's_order": {"agree": 1, "disagree": 0}, "mean_difference": 0.435, "mean_absolute_difference_as_percent_of_the_mean_size": 126.1, "mean_absolute_difference_in_changes_between_members_as_percent_of_their_mean_size": 30.4}}}]}